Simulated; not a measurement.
{"formula": "Ca2CuZn", "space_group": "P4/mmm", "property": "Bader charges", "method": {"name": "r²SCAN, with Bader's analysis of the density", "program": "our DFT code", "known_error": "In our tests on over 100 crystals, our DFT code's and VASP's mean charges of an element differed by 0.01 e in the median, and by about 0.3 e at most, in perchlorates, where our DFT code's match a calculation with all the electrons."}, "notes": ["A Bader charge is not an oxidation state: in a salt it's usually smaller, and in an alloy it also counts how the atoms share the space.", "Our own script averages the atoms' charges, and gives any maximum of the density on a bond between two like atoms of a non-metal or metalloid to those atoms.", "Electrons between the atoms, as in an electride, count as an atom's unless the density has a maximum there."], "caution": "The crystal's structure or ground state is in some doubt; see the notes after the results.", "values": {"mean_charges_e": {"Ca": 1.29, "Cu": -1.31, "Zn": -1.26}, "mean_basin_volumes_Å3": {"Ca": 15.1, "Cu": 30.9, "Zn": 31.7}}, "structure": {"cell": {"a": 5.084, "c": 3.59}, "sites": [["Ca", "2e", 0, 0.5, 0.5], ["Cu", "1a", 0, 0, 0], ["Zn", "1c", 0.5, 0.5, 0]], "relaxed_in": "r²SCAN", "starting_structure": "a calculated one from the Alexandria database"}, "ground_state": {"method": "r²SCAN", "program": "our DFT code", "energy_above_hull_meV_per_atom": 88, "magnetic_order": "none"}, "notes_on_the_results": {"notes": ["The remaining notes are on the crystal's structure and ground state.", "The crystal's relaxation began in space group Cmmm with 4 atoms in the primitive cell, and ended within 0.03 Å of the higher symmetry of space group P4/mmm.", "Another structure of this formula, one from OQMD in space group Amm2, lies 83 meV per atom below the crystal."]}, "run_times": {"this_property": ["Our DFT code, r²SCAN single point with Bader charges (4 atoms, 2,304 k-points): 14 s on 4 vCPUs (AMD EPYC)."]}}